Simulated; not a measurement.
{"material": "amorphous Ti₆₇Si₂₁Hf₁₂ oxide", "nominal_atomic_percent": {"Hf": 4.0, "O": 66.67, "Si": 7.0, "Ti": 22.33}, "how_its_cells_were_made": "The learned potential PET-MAD-S 1.6 cooled 6 melts of about 100 atoms (starting temperature 2800 to 3300 K) at 62 to 72 K/ps, with its pressure corrected to DFT's, to 45% of their starting temperature, and then to 300 K in a few ps. VASP, in r²SCAN+rVV10 without spin, then relaxed each glass's atoms and volume at 0 K. Springs kept the hot anions from pairing. So fast a quench leaves more disorder than a real glass has, and the composition may really crystallise or unmix.", "cell": "Number 6 of 6. One cell's values scatter about the glass's.", "atoms_in_the_cell": {"Hf": 4, "O": 68, "Si": 7, "Ti": 23}, "structure": {"method": "A learned potential's quench, last relaxed in r²SCAN+rVV10 by our DFT code.", "cubic_cell_side_angstrom": 10.673, "positions_angstrom": {"Hf": [[4.59, 4.34, 2.28], [2.72, 2.05, 7.13], [7.79, 4.39, 1.5], [4.24, 9.27, 3.32]], "O": [[7.64, 7.0, 5.21], [10.42, 5.1, 6.19], [2.32, 5.95, 4.62], [4.27, 4.48, 9.22], [2.73, 1.25, 0.1], [6.32, 2.0, 5.59], [3.91, 1.43, 5.63], [1.04, 9.49, 8.88], [5.29, 8.73, 1.47], [1.1, 2.39, 1.77], [2.61, 6.47, 10.24], [3.09, 0.42, 8.22], [7.95, 1.02, 9.19], [5.43, 1.72, 9.36], [3.16, 3.65, 0.87], [0.01, 10.62, 3.37], [8.53, 8.74, 3.43], [6.24, 9.91, 9.94], [9.28, 3.19, 8.6], [3.5, 2.91, 3.43], [0.88, 4.25, 9.99], [0.57, 3.46, 4.26], [6.59, 4.79, 8.45], [4.64, 4.91, 4.39], [3.62, 6.04, 2.06], [3.68, 8.89, 9.97], [10.08, 6.08, 8.58], [9.31, 9.07, 5.92], [9.3, 8.97, 8.89], [10.58, 1.37, 9.9], [9.71, 3.79, 0.78], [4.11, 9.6, 5.44], [2.74, 0.1, 2.8], [9.9, 0.63, 7.53], [6.86, 9.58, 5.24], [5.35, 0.26, 3.58], [1.37, 9.87, 0.64], [0.4, 7.84, 2.62], [0.96, 2.73, 6.74], [2.86, 8.28, 1.9], [5.39, 6.65, 10.25], [4.76, 1.81, 1.36], [3.28, 7.33, 6.7], [5.81, 4.18, 0.41], [7.45, 2.4, 1.21], [7.72, 8.07, 0.46], [2.59, 2.87, 9.06], [6.01, 0.09, 7.46], [9.6, 9.8, 1.21], [1.37, 10.17, 6.33], [8.93, 6.07, 2.19], [10.22, 7.52, 0.12], [8.82, 3.74, 3.22], [5.4, 6.17, 6.35], [7.63, 7.14, 7.98], [0.99, 5.31, 2.32], [0.64, 7.68, 6.8], [1.87, 5.45, 7.6], [8.02, 1.21, 3.6], [7.22, 10.43, 1.65], [6.06, 3.04, 3.36], [7.16, 4.54, 5.43], [8.19, 5.5, 10.34], [6.38, 5.5, 2.58], [2.24, 8.54, 4.11], [3.77, 3.77, 6.48], [5.16, 7.59, 3.95], [9.2, 2.78, 5.76]], "Si": [[6.43, 0.5, 8.95], [8.08, 8.56, 5.04], [0.4, 6.16, 7.24], [5.68, 5.16, 9.74], [9.39, 1.55, 8.73], [6.62, 9.26, 0.69], [10.64, 3.53, 5.76]], "Ti": [[3.92, 7.52, 0.44], [4.79, 2.94, 5.0], [2.06, 6.69, 2.95], [6.99, 5.72, 6.92], [3.5, 5.68, 5.98], [5.59, 0.13, 5.67], [0.02, 3.85, 2.58], [2.96, 1.76, 2.12], [1.23, 9.56, 2.47], [2.55, 10.22, 9.68], [9.34, 7.67, 1.87], [10.49, 9.26, 10.34], [6.12, 6.18, 4.29], [8.56, 7.35, 9.45], [1.22, 2.47, 10.57], [7.81, 2.94, 4.65], [9.66, 4.53, 9.74], [4.2, 2.68, 10.26], [10.52, 9.6, 7.19], [2.49, 8.77, 5.91], [2.46, 5.0, 9.31], [8.95, 10.51, 2.83], [6.44, 1.43, 2.29]]}}, "density": {"method": "The volume that VASP's r²SCAN+rVV10 gave after the learned potential's quench.", "known_error": "It was 4% from the measured density (root mean square) in 45 oxide glasses and dense films.", "g_per_cm3": 4.23}, "thermal_conductivity": {"method": "Calculated by the harmonic theory of Allen and Feldman, in r²SCAN+rVV10 without spin, by our plane-wave PAW DFT code. That relaxed the cell's atoms again at its volume, to 0.003 eV/Å, and found its force constants by perturbation theory, at 500 eV and Γ. They were interpolated to 4×4×4 wavevectors, with the long-ranged forces of the Born charges. A mode's diffusivity sums its couplings to the others by the heat flux, and we gave that sum's delta function a Gaussian's standard deviation of 1.3 meV, which is four spacings of the lower half of the modes. The modes have Bose–Einstein statistics, and the structure is frozen at every temperature. Anharmonicity, the long free paths of sound waves, any electrons' heat and a film's interfaces are left out.", "known_error": "It usually reads low, and it failed its check on films. For about 55 bulk oxide glasses at room temperature, it gave a median 0.8 of the measured value, and 0.65 to 1.1 for eight in ten. About a quarter of those were measured as diffusivities, which we multiplied by our own heat capacities. For 19 oxide and nitride films the median was 0.8 too, but that range was 0.5 to 1.6, and it predicted the changes between one laboratory's films no better than assuming none. In–Zn and In–Ga–Zn oxides read 0.45 to 0.75, and no oxide of Hf or Zr could be checked. Other temperatures are nearly unchecked, and the cold values can be much lower still, as Si₃N₄'s was at 100 K.", "at_300_k_w_per_m_k": 0.989, "along_x_y_and_z_at_300_k_w_per_m_k": [1.06, 0.975, 0.929], "by_temperature_w_per_m_k": {"100 K": 0.437, "150 K": 0.642, "200 K": 0.794, "250 K": 0.906, "300 K": 0.989, "400 K": 1.1, "500 K": 1.16, "600 K": 1.2}}, "dielectric_response": {"method": "Perturbation theory in r²SCAN+rVV10 by our DFT code, on a shifted 2×2×2 mesh, with the ions' part from the harmonic modes at Γ. One soft mode can dominate that part in a cell.", "known_error": "These weren't themselves checked against measurements. In 356 oxide cells both constants were a median 2% above those of a method in VASP, whose static constant erred by about 25% against measured oxides. That one was 1.6 to 1.8 times too high for five of nine films with much La or Zr, and only 0.4 to 0.6 of the four highest measured constants, those of Nb₂O₅, SrTa₂O₆, LaLuO₃ and a bismuth borate.", "electronic_dielectric_constant": 4.55, "static_dielectric_constant": 18.7, "mean_born_charges_e": {"Hf": 5.26, "O": -2.4, "Si": 4.13, "Ti": 4.93}}, "run_times": ["r²SCAN+rVV10 relaxation, perturbation theory with a field and Allen–Feldman sums in our DFT code (102 atoms): 542 s on 16 vCPUs (AMD EPYC)."]}